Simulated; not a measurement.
{"case": "S in place of As at the interface of Au(001) on GaAs(001)", "method": "The results below are calculated by density functional theory, and not measured. Each follows the name of its functional. The learned potential PET-MAD relaxed 54 starting structures. From its lowest and displacements of the best, r²SCAN in our DFT code (PAW, 500 eV, Gaussian smearing of 0.1 eV) relaxed 12 to 0.02 eV/Å on a shifted 3×3 k-mesh, and gave the listed sites' values on 5×5. The slab has a dipole correction. Its two ends are held, at the distance that PET-MAD's relaxation or else the clean cell gave, unless r²SCAN's stress across it was over 0.3 GPa and so reset that. HSE06, also in our DFT code, ran on the whole cell at r²SCAN's structures. Its value is its difference from r²SCAN on 2×2, added to r²SCAN's. Taking that on 2×2 with another shift instead moves the energies and shifts that are given by up to 0.03 eV. For 3 of HSE06's sites our DFT code warned that a state with a gap or unpaired electrons might lie lower, which wasn't pursued. Band edges are the bulk crystal's in the same functional, placed in the cell by the potential at its atoms. For the lower density, only each region's lowest site, and any undistorted rival of a distorted one, were relaxed again by r²SCAN in a wider cell, with spin where they had it and values on 3×3. The meshes leave a change of under about 0.03 eV between the densities unresolved. A site has spin only where a moment is given. Nothing has spin–orbit coupling.", "check_against_measurements": "Too few measurements were found to check this method on compounds: r²SCAN missed 5 measured shifts of the barrier, all but one by hydrogen at an unknown density, by 0.06 eV (root mean square), against 0.14 eV for guessing no change. At contacts on Si and Ge the same method failed its checks of both segregation energies and shifts. No measurement tested a segregation or partition energy at a contact on a compound, which site is lowest, the barriers themselves, or any value in HSE06 or at the lower density.", "numerical_checks": "In 24 cases at contacts, r²SCAN single points in VASP came within 0.08 eV of our DFT code's for one segregation energy each and any shift, and a finer k-mesh moved those by up to 0.04 eV. A longer search found no lower site for that energy but for a form of Se in Si that only a dense sheet can take. A slab thinner by a fifth moved four dopants' energies at one contact by up to 0.07 eV from the semiconductor's interior and 0.13 eV from the metal's.", "limits": "This is one ordered interface at 0 K, with one dopant atom in each cell. It has no steps, dislocations, vacancies, clusters or second phases, which can dominate a real sample, and nothing tests whether so much of the dopant would dissolve.", "interface": "Calculated figures here are r²SCAN's, unless another method is named. Au (fcc, space group Fm-3m, with a = 4.12 Å before straining) is laid with its (001) face on GaAs(001), and its [1 0 0] direction along the semiconductor's [1 1 0]. The semiconductor has r²SCAN's own lattice, and the contact is strained to fit it, by −2.8% both along that direction and across it. That leaves it under a mean compression of 1.8 GPa, which a relaxed film lacks. That stress raises a dopant's energy inside the contact by about 0.06 eV for each 5 Å³ that it adds, and does the opposite for one that shrinks the crystal. This orientation was picked because it fits a small cell, and needn't be the one in which a real film grows. The GaAs ends in a plane of 4 Ga. The next plane has 8 Au, and the one over it 8 Au. The bonds from the semiconductor to the contact, up to 1.2 times the sum of the covalent radii, are 16 Ga–Au of 2.57 to 2.83 Å. The slab has 30 Å of the semiconductor under 15 Å of the contact. The contact's far face is held on the strained crystal's sites, and is bare. Hydrogen closes 6 of the 8 bonds of the semiconductor's far face, and lone pairs fill the rest. The learned potential PET-MAD searched over where each crystal ends and how the two lie, with single atoms of Au added or removed, and r²SCAN relaxed 10 of its lowest structures. The lowest of those was taken, with chemical potentials in the middle of their range. Short anneals with that potential then found no lower arrangement of the same atoms. The search may have missed a lower structure, and kept only abrupt ones, so any mixing or further reaction of the two crystals is left out. The structure wasn't compared with a measured one.", "definitions": "The segregation energy is that of the cell with S on the lowest site found at the interface, less that with it on the lowest found in one side's interior, both in place of As. It is negative where the dopant prefers the interface, which reaches from about 5.4 Å under the boundary to 4.3 Å over it. The boundary is the height at which GaAs, below, meets Au. The energies in sites count from that lowest site at the interface. Every cell is neutral and has one dopant, so in an interior too the dopants form a sheet. Its carriers can pass to the other side, 1 to 2 nm away, so that reference isn't a bulk crystal's at a set Fermi level. The shift is the doped cell's barrier for electrons less the clean cell's, from the electrostatic potential at the deep atoms of each side, so that it includes any band bending in the first 1 to 2 nm. The barrier for holes changes by as much the other way. A barrier lies between the Fermi level and a band edge of bulk GaAs, and is negative where the Fermi level is in that band. It wasn't tried in place of Ga or Au or as an interstitial, where it may lie lower.", "warnings": ["HSE06 had a coarse k-mesh here, on which other contacts' shifts were up to about 0.1 eV off.", "Inside GaAs the dopant trades some charge with Au, which lowers that reference by an amount that depends on its depth and density.", "Some of these results are doubtful; see the notes after them."], "dopant_density_in_1e14_per_cm2": 1.56, "segregation_energy_eV": {"from the interior of GaAs": {"r2SCAN": -0.92, "HSE06": -0.97}}, "electron_barrier_shift_eV": {"r2SCAN": -0.31, "HSE06": -0.35}, "lowest_site_at_the_interface": {"relaxed_in": "r2SCAN", "place": "the second atomic layer of GaAs", "sort": "in place of As", "height_over_the_boundary_A": -2.5, "neighbours": "4 Ga at 2.41 to 2.61 Å", "replaces_atom": 81}, "barriers_eV": {"r2SCAN": {"clean": {"for electrons": 0.6, "for holes": 0.36}, "doped": {"for electrons": 0.29, "for holes": 0.67}}, "HSE06": {"clean": {"for electrons": 0.84, "for holes": 0.51}, "doped": {"for electrons": 0.49, "for holes": 0.86}}}, "at_a_lower_density_in_r2SCAN": {"dopant_density_in_1e14_per_cm2": 0.78, "segregation_energy_eV": {"from the interior of GaAs": -0.77}, "electron_barrier_shift_eV": -0.15, "neighbours_at_the_interface": "4 Ga at 2.40 to 2.57 Å"}, "sites": [{"relaxed_in": "r2SCAN", "place": "the interior of GaAs", "sort": "in place of As", "height_over_the_boundary_A": -16.5, "neighbours": "4 Ga at 2.48 to 2.49 Å", "replaces_atom": 38, "counts_as_the_interface": false, "energy_eV": {"r2SCAN": 0.92, "HSE06": 0.97}, "raises_the_upper_ends_levels_against_the_lowers_by_eV": {"r2SCAN": 1.16}}, {"relaxed_in": "r2SCAN", "place": "the eighth atomic layer of GaAs", "sort": "in place of As", "height_over_the_boundary_A": -10.9, "neighbours": "4 Ga at 2.46 to 2.51 Å", "replaces_atom": 42, "counts_as_the_interface": false, "energy_eV": {"r2SCAN": 0.73}, "raises_the_upper_ends_levels_against_the_lowers_by_eV": {"r2SCAN": 1.08}}, {"relaxed_in": "r2SCAN", "place": "the fourth atomic layer of GaAs", "sort": "in place of As", "height_over_the_boundary_A": -5.3, "neighbours": "4 Ga at 2.44 to 2.52 Å", "replaces_atom": 79, "counts_as_the_interface": true, "energy_eV": {"r2SCAN": 0.31, "HSE06": 0.29}, "electron_barrier_shift_eV": {"r2SCAN": -0.76, "HSE06": -0.85}}, {"relaxed_in": "r2SCAN", "place": "the second atomic layer of GaAs", "sort": "in place of As", "height_over_the_boundary_A": -2.5, "neighbours": "4 Ga at 2.41 to 2.61 Å", "replaces_atom": 81, "counts_as_the_interface": true, "energy_eV": {"r2SCAN": 0.0, "HSE06": 0.0}, "electron_barrier_shift_eV": {"r2SCAN": -0.31, "HSE06": -0.35}}], "change_in_an_electrons_potential_energy": {"about": "In r²SCAN, with the dopant on that lowest site: the median over the other atoms in slices of 4 Å, against the deep atoms of GaAs.", "height_over_the_boundary_A": [-30, -27, -22, -18, -14, -10, -6, -2, 2, 6, 11, 14, 16], "eV": [0.0, 0.0, 0.0, 0.0, 0.0, 0.0, 0.0, 0.07, 0.29, 0.31, 0.31, 0.31, 0.31]}, "structures": {"about": "Cartesian positions in Å, both relaxed in r²SCAN. The doped one has the lowest site at the interface, and began from PET-MAD's relaxed structure. Atoms count from 1.", "cell": [[8.0141, 0.0, 0.0], [0.0, 8.0141, 0.0], [0.0, 0.0, 60.9699]], "boundary_z": 38.3, "held_atoms": [1, 2, 8, 9, 15, 16, 22, 23, 29, 30, 31, 32, 33, 34, 129, 130, 133, 134, 137, 138, 141, 142, 145, 146, 149, 150, 153, 154, 157, 158], "clean": ["As 2.002 0.054 7.325", "Ga 4.181 4.024 8.930", "As 4.007 6.022 10.343", "Ga 6.010 1.982 11.761", "As 6.010 4.006 13.163", "Ga 0.009 0.000 14.596", "As 0.000 2.004 16.013", "As 2.003 3.873 7.712", "Ga 3.833 0.016 8.931", "As 4.007 2.015 10.343", "Ga 6.010 6.030 11.763", "As 6.010 0.000 13.194", "Ga 8.005 4.007 14.596", "As 0.000 6.011 16.013", "As 6.010 7.877 7.713", "Ga 7.840 4.024 8.930", "As 0.000 6.022 10.344", "Ga 2.003 2.022 11.762", "As 2.003 4.006 13.194", "Ga 3.998 0.000 14.596", "As 4.007 2.004 16.013", "As 6.011 4.055 7.324", "Ga 0.173 0.016 8.931", "As 0.000 2.015 10.343", "Ga 2.003 5.989 11.761", "As 2.003 8.013 13.163", "Ga 4.016 4.007 14.596", "As 4.007 6.011 16.013", "H 2.001 6.561 7.197", "H 2.002 4.654 6.429", "H 2.003 2.505 7.078", "H 6.011 6.508 7.080", "H 6.011 0.641 6.428", "H 6.010 2.547 7.205", "Ga 2.003 6.008 17.431", "As 2.003 0.000 18.847", "Ga 4.008 4.007 20.266", "As 4.007 6.011 21.684", "Ga 6.011 2.003 23.102", "As 6.011 4.007 24.519", "Ga 0.001 0.000 25.937", "As 0.001 2.003 27.355", "Ga 2.004 6.010 28.773", "As 2.004 -0.001 30.191", "Ga 4.008 4.006 31.610", "Ga 2.003 2.006 17.431", "As 2.004 4.007 18.851", "Ga 4.006 0.000 20.266", "As 4.007 2.003 21.684", "Ga 6.011 6.011 23.102", "As 6.011 0.000 24.520", "Ga 0.000 4.007 25.937", "As 0.001 6.010 27.355", "Ga 2.004 2.003 28.773", "As 2.004 4.006 30.191", "Ga 4.008 -0.001 31.610", "Ga 6.010 6.013 17.431", "As 6.011 0.000 18.851", "Ga 8.013 4.007 20.266", "As 0.000 6.011 21.684", "Ga 2.004 2.004 23.102", "As 2.004 4.007 24.520", "Ga 4.007 0.000 25.937", "As 4.008 2.003 27.355", "Ga 6.011 6.010 28.773", "As 6.011 -0.001 30.191", "Ga 0.001 4.006 31.610", "Ga 6.010 2.001 17.431", "As 6.011 4.007 18.847", "Ga 0.001 0.000 20.266", "As 0.000 2.003 21.684", "Ga 2.004 6.010 23.102", "As 2.004 0.000 24.519", "Ga 4.008 4.007 25.937", "As 4.008 6.010 27.355", "Ga 6.011 2.003 28.773", "As 6.011 4.006 30.191", "Ga 0.001 -0.001 31.610", "As 4.008 6.010 33.026", "Ga 6.011 2.003 34.445", "As 6.012 4.006 35.867", "Ga 0.001 -0.001 37.351", "Au 2.005 6.009 41.443", "Au 0.002 6.008 43.609", "Au 6.013 6.006 45.769", "Au 0.002 4.005 41.395", "Au 6.013 4.004 43.588", "Au 4.010 4.002 45.781", "Au 4.009 2.002 38.977", "Au 2.005 4.005 39.336", "As 4.008 2.003 33.026", "Ga 6.011 6.010 34.445", "As 6.012 -0.001 35.867", "Ga 0.001 4.006 37.351", "Au 2.005 2.002 41.443", "Au 0.002 2.001 43.609", "Au 6.013 1.999 45.769", "Au 0.002 -0.002 41.394", "Au 6.013 8.011 43.588", "Au 4.010 8.010 45.781", "Au 4.008 6.009 38.977", "Au 2.005 -0.001 39.336", "As 0.001 6.010 33.026", "Ga 2.004 2.003 34.445", "As 2.005 4.006 35.867", "Ga 4.008 -0.001 37.351", "Au 6.012 6.009 41.443", "Au 4.009 6.008 43.609", "Au 2.006 6.006 45.769", "Au 4.009 4.005 41.395", "Au 2.006 4.004 43.588", "Au 0.003 4.002 45.781", "Au 0.001 2.002 38.977", "Au 6.012 4.006 39.336", "As 0.001 2.003 33.026", "Ga 2.004 6.010 34.445", "As 2.005 -0.001 35.867", "Ga 4.008 4.006 37.351", "Au 6.012 2.002 41.443", "Au 4.009 2.001 43.609", "Au 2.006 1.999 45.769", "Au 4.009 -0.002 41.395", "Au 2.006 8.011 43.588", "Au 0.003 8.010 45.781", "Au 0.002 6.009 38.977", "Au 6.012 -0.002 39.336", "Au 0.004 6.004 47.958", "Au 6.015 6.003 50.132", "Au 4.014 6.002 52.306", "Au 2.021 6.002 54.470", "Au 6.014 4.000 47.972", "Au 4.012 3.999 50.143", "Au 2.011 3.998 52.306", "Au 0.017 3.998 54.470", "Au 0.004 1.997 47.958", "Au 6.015 1.995 50.132", "Au 4.014 1.995 52.306", "Au 2.021 1.995 54.470", "Au 6.014 8.007 47.972", "Au 4.012 8.006 50.143", "Au 2.011 8.005 52.306", "Au 0.017 8.005 54.470", "Au 4.011 6.004 47.958", "Au 2.008 6.003 50.132", "Au 0.007 6.002 52.306", "Au 6.028 6.002 54.470", "Au 2.007 4.000 47.972", "Au 0.005 3.999 50.143", "Au 6.018 3.998 52.306", "Au 4.024 3.998 54.470", "Au 4.011 1.997 47.958", "Au 2.008 1.995 50.132", "Au 0.007 1.995 52.306", "Au 6.028 1.995 54.470", "Au 2.007 8.007 47.972", "Au 0.005 8.006 50.143", "Au 6.018 8.005 52.306", "Au 4.024 8.005 54.470"], "doped": ["As 2.002 0.054 7.301", "Ga 4.181 4.024 8.906", "As 4.007 6.022 10.319", "Ga 6.010 1.982 11.736", "As 6.011 4.005 13.138", "Ga 0.009 -0.001 14.570", "As 0.001 2.002 15.987", "As 2.003 3.873 7.688", "Ga 3.833 0.016 8.906", "As 4.007 2.015 10.318", "Ga 6.010 6.029 11.738", "As 6.011 -0.001 13.169", "Ga 8.006 4.006 14.570", "As 0.001 6.010 15.987", "As 6.010 7.877 7.688", "Ga 7.840 4.024 8.906", "As 0.000 6.022 10.319", "Ga 2.004 2.022 11.737", "As 2.004 4.006 13.169", "Ga 3.999 -0.001 14.570", "As 4.008 2.002 15.987", "As 6.011 4.055 7.299", "Ga 0.173 0.016 8.907", "As 0.000 2.015 10.319", "Ga 2.004 5.988 11.736", "As 2.004 8.012 13.137", "Ga 4.016 4.006 14.570", "As 4.008 6.010 15.987", "H 2.001 6.561 7.172", "H 2.002 4.654 6.404", "H 2.003 2.505 7.054", "H 6.011 6.508 7.056", "H 6.011 0.641 6.403", "H 6.010 2.547 7.180", "Ga 2.004 6.007 17.404", "As 2.005 -0.002 18.820", "Ga 4.010 4.005 20.238", "As 4.010 6.008 21.656", "Ga 6.013 2.002 23.074", "As 6.013 4.005 24.494", "Ga 0.003 -0.002 25.905", "As 0.004 1.998 27.325", "Ga 2.006 6.015 28.746", "As 2.005 -0.002 30.179", "Ga 4.011 4.005 31.563", "Ga 2.004 2.004 17.405", "As 2.005 4.006 18.823", "Ga 4.008 -0.002 20.239", "As 4.009 2.002 21.656", "Ga 6.013 6.007 23.074", "As 6.013 -0.002 24.489", "Ga 0.004 4.005 25.911", "As 0.004 6.011 27.325", "Ga 2.006 1.995 28.746", "As 2.006 4.005 30.152", "Ga 4.019 -0.002 31.592", "Ga 6.012 6.012 17.404", "As 6.012 -0.001 18.824", "Ga 8.014 4.005 20.238", "As 0.002 6.008 21.656", "Ga 2.006 2.002 23.072", "As 2.006 4.005 24.491", "Ga 4.009 -0.002 25.905", "As 4.007 1.998 27.325", "Ga 6.013 6.011 28.738", "As 6.012 -0.003 30.160", "Ga 0.000 4.005 31.563", "Ga 6.012 2.000 17.404", "As 6.012 4.006 18.819", "Ga 0.002 -0.002 20.239", "As 0.002 2.002 21.656", "Ga 2.006 6.007 23.072", "As 2.006 -0.002 24.487", "Ga 4.007 4.005 25.911", "As 4.007 6.011 27.325", "Ga 6.013 1.998 28.738", "As 6.012 4.004 30.148", "Ga -0.009 -0.002 31.591", "As 4.001 5.993 32.993", "Ga 6.012 1.990 34.387", "S 6.011 4.006 35.714", "Ga 0.020 -0.002 37.334", "Au 2.008 6.007 41.439", "Au 0.005 6.005 43.602", "Au 6.014 6.007 45.765", "Au -0.020 4.005 41.388", "Au 6.016 4.003 43.595", "Au 4.010 4.002 45.788", "Au 4.009 1.992 38.936", "Au 2.006 4.006 39.393", "As 4.001 2.016 32.994", "Ga 6.012 6.022 34.387", "As 6.013 -0.002 35.859", "Ga 0.001 4.007 37.376", "Au 2.009 2.003 41.440", "Au 0.005 2.001 43.602", "Au 6.014 1.998 45.765", "Au -0.002 -0.002 41.391", "Au 6.015 8.010 43.579", "Au 4.009 8.009 45.777", "Au 4.010 6.021 38.936", "Au 2.006 0.000 39.343", "As 0.009 5.993 32.994", "Ga 2.005 2.003 34.428", "As 2.003 4.004 35.841", "Ga 3.992 -0.001 37.333", "Au 6.016 6.002 41.418", "Au 4.011 6.005 43.601", "Au 2.007 6.008 45.765", "Au 4.038 4.005 41.389", "Au 2.008 4.003 43.585", "Au 0.005 4.002 45.789", "Au 0.003 1.992 38.936", "Au 6.013 4.006 39.260", "As 0.009 2.016 32.994", "Ga 2.005 6.005 34.427", "As 2.005 -0.003 35.827", "Ga 4.004 4.006 37.378", "Au 6.015 2.008 41.419", "Au 4.011 2.001 43.602", "Au 2.007 1.997 45.765", "Au 4.019 -0.003 41.390", "Au 2.008 8.010 43.579", "Au 0.006 8.009 45.777", "Au 0.003 6.020 38.938", "Au 6.014 0.001 39.340", "Au 0.003 6.005 47.957", "Au 6.015 6.004 50.134", "Au 4.014 6.002 52.306", "Au 2.021 6.002 54.470", "Au 6.014 4.001 47.972", "Au 4.013 4.000 50.143", "Au 2.011 3.998 52.306", "Au 0.017 3.998 54.470", "Au 0.003 1.997 47.957", "Au 6.015 1.996 50.134", "Au 4.014 1.995 52.306", "Au 2.021 1.995 54.470", "Au 6.014 8.008 47.964", "Au 4.012 8.007 50.141", "Au 2.011 8.005 52.306", "Au 0.017 8.005 54.470", "Au 4.011 6.005 47.957", "Au 2.008 6.003 50.133", "Au 0.007 6.002 52.306", "Au 6.028 6.002 54.470", "Au 2.007 4.001 47.971", "Au 0.003 4.000 50.143", "Au 6.018 3.998 52.306", "Au 4.024 3.998 54.470", "Au 4.011 1.997 47.957", "Au 2.008 1.997 50.133", "Au 0.007 1.995 52.306", "Au 6.028 1.995 54.470", "Au 2.007 8.008 47.972", "Au 0.004 8.007 50.141", "Au 6.018 8.005 52.306", "Au 4.024 8.005 54.470"]}, "notes_on_the_results": {"warnings": ["On some of the other sites r²SCAN's Fermi level reaches a band edge, which limits their shifts.", "In r²SCAN a site about halfway to the interior of GaAs differs from the like site there by −0.19 eV, so that reference depends on its depth or its neighbours.", "In r²SCAN the segregation energy from GaAs changes by +0.15 eV at the lower density, so the main value isn't a lone dopant's."]}, "run_times": ["r²SCAN relaxation in our DFT code, 14 runs (158 atoms): 329 to 1,640 s each on 16 vCPUs (AMD EPYC).", "search of the dopant's sites with the learned potential PET-MAD (158 atoms): 127 s on 16 vCPUs (Intel Xeon).", "r²SCAN single point in our DFT code, 12 runs (158 to 316 atoms): 309 to 1,067 s each on 32 vCPUs (AMD EPYC).", "HSE06 single point in our DFT code, 8 runs (158 atoms): 279 to 491 s each on 32 vCPUs (AMD EPYC).", "r²SCAN single point in our DFT code, 8 runs (158 atoms): 125 to 239 s each on 16 vCPUs (AMD EPYC, Intel Xeon).", "r²SCAN relaxation in our DFT code, 6 runs (316 atoms): 314 to 939 s each on 32 vCPUs (AMD EPYC).", "r²SCAN band edges of a bulk crystal in our DFT code, 2 runs (2 atoms): 5 to 7 s each on 16 vCPUs (AMD EPYC).", "HSE06 band edges of a bulk crystal in our DFT code (2 atoms): 8 s on 16 vCPUs (AMD EPYC)."]}